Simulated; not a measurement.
{"formula": "BaAl", "space_group": "P6_3/mmc", "property": "relaxed structure and formation energy", "method": {"name": "r²SCAN+rVV10", "program": "dft", "known_error": "On layered crystals in our tests, it missed measured formation enthalpies by 0.08 eV per atom and volumes by 1.9% on average. Its competing phases and elements may have used one too. Put on one zero, their energies agreed within 0.13 meV per atom in nine of ten, but about one magnetic run in fifty ended in another state."}, "notes": ["A learned potential took the relaxation's first steps, and DFT finished it. No distortion of lower symmetry was looked for, except any that an order of spins or orbitals brings, so the crystal may be unstable against one.", "The hull is built from a list of measured and predicted phases of these elements, in the same method. Most of those were relaxed by a learned potential and then loosely by DFT, which in a few left the potential's cell as it was.", "The states at the Fermi level are averaged over about 0.1 eV.", "A label such as Al1 counts that element's sites, in the structure's order.", "The formation energy is relative to bcc Ba and fcc Al."], "structure": {"cell": {"a": 4.57, "c": 18.5}, "sites": [["Ba", "4f", "1/3", "2/3", 0.6183], ["Al", "2b", 0, 0, 0.25], ["Al", "2c", "1/3", "2/3", 0.25]], "relaxed_in": "r²SCAN+rVV10", "before_relaxation": {"source": "a calculated one from the Alexandria database", "space_group": "P6_3/mmc", "cell": {"a": 4.58, "c": 18.508}, "sites": [["Ba", "4f", "1/3", "2/3", 0.6178], ["Al", "2b", 0, 0, 0.25], ["Al", "2c", "1/3", "2/3", 0.25]]}}, "values": {"formation_energy_eV_per_atom": -0.245, "energy_above_hull_meV_per_atom": 28, "cohesive_energy_eV_per_atom": 3.23, "band_gap_eV": 0.0, "states_at_fermi_level_per_eV_per_atom": 0.32, "unenhanced_sommerfeld_coefficient_mJ_per_K2_per_mol_of_atoms": 0.75, "density_g_per_cm3": 3.26, "volume_Å3_per_atom": 41.82, "magnetic_order": "none", "dimensions_of_bonding": 2, "is_polar": false, "nearest_neighbours_Å": {"Al–Al": 2.64, "Ba–Al": 3.59}, "neighbours": {"Ba": "6 Al at 3.59 Å and 6 Ba at 4.57 Å", "Al1": "3 Al at 2.64 Å and 6 Ba at 3.59 Å", "Al2": "3 Al at 2.64 Å and 6 Ba at 3.59 Å"}, "lowest_mixture_of_other_formulas": [{"formula": "Ba4Al5", "space_group": "P6_3/mmc", "share_of_atoms": 0.9, "formation_energy_eV_per_atom": -0.304, "structure_is_from": "the Materials Project"}, {"formula": "Ba", "share_of_atoms": 0.1}], "energy_above_that_mixture_meV_per_atom": 28}, "measured": ["Measured on BaAl (phase not stated): density 3.924 g/cm³ (X-ray density)."], "notes_on_the_results": {"notes": ["The strongest bonds, judged by their lengths, form layers, and the shortest contact between those is Ba–Ba at 5.11 Å.", "Another structure of this formula, one from Alexandria in space group R-3m, is level with the crystal, and has nearly the same volume.", "No moments survive from a start with parallel spins. The first, coarse run had moments, which died in the relaxation."]}, "run_times": {"relaxation_and_ground_state": ["The learned potential PET-MAD, first guess at the structure, which DFT may not use (8 atoms): 13 s on 4 vCPUs (Intel Xeon).", "r²SCAN+rVV10 single point, 3 runs (8 atoms): from 11 s (128 k-points, light settings) to 32 s (128 k-points, spin-polarised, light settings) on 4 vCPUs (AMD EPYC), summing to 57 s.", "r²SCAN+rVV10 relaxation, 2 runs (8 atoms): 14 s (363 k-points, 5 steps) and 16 s (128 k-points, spin-polarised, 6 steps) on 16 vCPUs (AMD EPYC).", "r²SCAN+rVV10 single point with band energies, 2 runs (8 atoms, 243 k-points): 8 s (bands at 90 k-points) and 8 s (bands at 218 k-points) on 16 vCPUs (AMD EPYC).", "r²SCAN+rVV10 single point with band energies, 2 runs (8 atoms, 243 k-points): 10 s (bands at 8 k-points) and 14 s (bands at 22 k-points) on 4 vCPUs (AMD EPYC).", "Together these used 19 vCPU-minutes."]}}